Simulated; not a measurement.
{"series": "A molecule breaks one of a surface atom's bonds (the proton's relay: none; the surface: Si(111), with one Cl on each top Si atom; the site: 1; the bond: to *Si (a back bond); the atom's end groups: Cl₂; the atom's bonds to the solid: 2; the earlier steps: 1 × Cl₂)", "what_changes": "the etchant", "about": "These values are gathered from the members' own records, and the series may have further members that aren't given here. A pair of members is compared in the methods that have both. The methods disagree on it if two put it in opposite orders, each by more than any stated margin, and it's otherwise too close to tell if one is within that margin. Signs are counted likewise. A percentage is null where the mean size is within the margin. Agreement between methods doesn't show that they're right.", "quantities": [{"quantity": "the adsorption energy, in eV", "methods_and_checks": ["Plane-wave PAW DFT on slabs in the DFT code, with no zero-point terms. A learned potential proposed the structures, r²SCAN+rVV10 converged them, and any other method is a single point on those. Where 17 saddles from the same search were set against experiments, mostly for small molecules on silicon and metals, r²SCAN+rVV10's energy from the gas was off by 0.38 eV on average (70% of their mean size), and too low in 16. Against seven measured activation energies of eliminations from silanes, halodisilanes and germanes in the gas, r²SCAN+rVV10 with zero-point terms was off by 0.18 eV on average (8%), and missed our mark on the changes between like reactions (0.28 eV off, or about 100% of their mean size). On those molecules ωB97M-V (7%) and CCSD(T) (5%) met our marks. The highest step of one atom's removal didn't predict the measured activation energies of eight whole etches of Si and SiO₂, and missed our mark. Three of those, all by halogens or their atoms, had a stage for which no path to a stable product was found, and the other five were off by 0.8 eV on average (about 80%). RPBE has no dispersion term, so can put a state that dispersion binds, as it does a large adsorbed molecule, far too high. The methods' agreement is therefore also counted without it."], "members": [{"member": "Cl₂", "note": "Its own record lists a doubt. One of its states has partly filled levels, and so no true spin state. In the surface before the step Cl74 lies 2.2 Å under Si46, where it may not get directly from the gas. Its layer is crowded, and the value includes that strain or its relief.", "r²SCAN+rVV10": -0.2, "HSE06-D3(BJ)": -0.2, "rev-vdW-DF2": -0.2, "RPBE": 0.09}, {"member": "F₂", "note": "Its own record lists a doubt. A search for the etchant's first reaction there has a record of its own. In the surface before the step Cl74 lies 2.2 Å under Si46, where it may not get directly from the gas. Its layer is crowded, and the value includes that strain or its relief.", "r²SCAN+rVV10": -0.15, "HSE06-D3(BJ)": 0.0, "rev-vdW-DF2": -0.17, "RPBE": 0.03}, {"member": "HCl", "note": "Its own record lists a doubt. In the surface before the step Cl74 lies 2.2 Å under Si46, where it may not get directly from the gas. Its layer is crowded, and the value includes that strain or its relief.", "r²SCAN+rVV10": -0.18, "HSE06-D3(BJ)": -0.19, "rev-vdW-DF2": -0.17, "RPBE": 0.02}], "agreement": {"margin": 0.03, "all methods but RPBE": {"on_each_member's_sign": {"agree": 2, "disagree": 0, "too_close_to_tell": 1}, "on_each_pair's_order": {"agree": 0, "disagree": 0, "too_close_to_tell": 3}}, "all methods": {"on_each_member's_sign": {"agree": 0, "disagree": 1, "too_close_to_tell": 2}, "on_each_pair's_order": {"agree": 0, "disagree": 1, "too_close_to_tell": 2}}, "HSE06-D3(BJ) against r²SCAN+rVV10": {"on_each_member's_sign": {"agree": 2, "disagree": 0, "too_close_to_tell": 1}, "on_each_pair's_order": {"agree": 1, "disagree": 0, "too_close_to_tell": 2}, "mean_difference": 0.0467, "mean_absolute_difference_as_percent_of_the_mean_size": 30.2, "mean_absolute_difference_in_changes_between_members_as_percent_of_their_mean_size": 320.0}, "rev-vdW-DF2 against r²SCAN+rVV10": {"on_each_member's_sign": {"agree": 3, "disagree": 0}, "on_each_pair's_order": {"agree": 0, "disagree": 0, "too_close_to_tell": 3}, "mean_difference": -0.00333, "mean_absolute_difference_as_percent_of_the_mean_size": 5.7, "mean_absolute_difference_in_changes_between_members_as_percent_of_their_mean_size": 60.0}, "RPBE against r²SCAN+rVV10": {"on_each_member's_sign": {"agree": 0, "disagree": 1, "too_close_to_tell": 2}, "on_each_pair's_order": {"agree": 0, "disagree": 1, "too_close_to_tell": 2}, "mean_difference": 0.223, "mean_absolute_difference_as_percent_of_the_mean_size": 126.4, "mean_absolute_difference_in_changes_between_members_as_percent_of_their_mean_size": 220.0}}}]}